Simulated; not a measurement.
{"film": "amorphous Ga–Zn oxide (Ga:Zn = 1:2)", "defect": "one added H", "method": "Plane-wave PAW DFT in VASP 6.6.1, with the potentials In_d, Ga_d_GW, Zn, O and H, at 450 eV, in a periodic amorphous cell of about 72 metal atoms, made self-consistent at the one k-point (¼, ¼, ¼). Each run begins with a rough one in PBEsol, which in a charged cell gives a BRMIX warning, as it starts from neutral atoms. Every run is a single point at a structure that r²SCAN relaxed in our DFT code, in a cell that a learned potential had quenched. A defect's structure is a minimum from a search about one site. It needn't be the lowest there, nor its charge the stable one. The cell has one defect for about 100 O, and a uniform background cancels any charge. Its O are matched to the perfect film's by the least movement, which also names any vacant site, and a distance from the defect is from the nearest of that site and its H. r²SCAN and LAK are meta-GGAs, and HSE06 is a screened hybrid. A shift is a core electron's binding energy, as XPS sees it, less its element's mean in the perfect cell. An initial-state shift has no hole, and is that of the depth of r²SCAN's 1s level, for the metals too. A shift with the hole comes from the cost in total energy of taking an electron from one atom's O 1s, In 3d, Ga 2p or Zn 2p shell and out of the cell, while the valence electrons relax, without spin, and the atoms and the other core electrons are held. That cost less the 1s level's depth is set against its mean over eight O, or two atoms of that metal, drawn at random from the perfect cell, and the difference is added to the initial-state shift. A defect's cell is aligned with the perfect one on the levels of the half of the atoms that lie furthest from the defect. The atoms described are any hydroxyl's O, the nearest metal to any H on metal and, where electrons are trapped, the nearby metal or pair of metals whose spheres gain most s electrons in r²SCAN. Beside an H, those must also match the metals that hold the electrons in our DFT code. If that leaves no O or no metal, the most changed one is added, which is that within 4 Å whose 1s level the defect moves most, up or down. In, Ga and Zn count as bonded to O within 2.65, 2.35 and 2.5 Å, and to H within 2.45, 2.2 and 2.25, and H to O within 1.3. Sites with no such form, which can be most of them, give no value. Two sites that lead to one form count once, and a quantity is over those that have it in all its methods.", "film's_making": "The film is modelled by 7 cubic, periodic and stoichiometric cells of 156 atoms, with no surface and no hydrogen of their own. A learned potential cooled each from a melt, at 30 K/ps from 1,900 to 700 K, at no pressure. Most compositions were cooled more slowly, but those like this one then tend to crystallise. 1 more of this film's cells was dropped for beginning to crystallise. r²SCAN relaxed the cells to zero pressure, though a cube keeps a shear stress of about 1 GPa, and aged them: it put a vacancy (neutral, and +2) or a proton at each O, or a hydride beside each metal atom, relaxed, undid that and relaxed again, and kept any form that was over 0.04 eV lower with no O–O or metal–metal bond. A wider search can still find lower ones. A sputtered or ALD film isn't made so, and its structure may differ.", "known_errors": "An initial-state shift can have the wrong sign beside a defect: in our first 450 or so defects, r²SCAN's hole added 0.4 to 1.0 eV at a hydroxyl, and took 0.3 to 1.0 eV from a metal with trapped electrons, 0.2 ± 0.1 from a hydride's metal and 0.1 ± 0.2 from an O beside a vacancy. Beside a charged defect that was alone, with no free carriers, the shifts would be roughly 0.2 eV higher for each positive charge and lower for each negative one, which can be 100% of them, and that isn't added. The few drawn atoms leave the zero of the shifts with a hole unsure by about 0.04 eV, or 8% of a shift of 0.5 eV. In five defects' cells, a cutoff of 600 eV or four k-points moved r²SCAN's shifts by at most 0.01 eV, or 2% of their mean size. Between gases, such shifts were within about 5% of those of PySCF with all electrons, though each metal had only two or three gases. No larger cell was tried, and no second code has repeated a film.", "lab_check": "Against hydroxyls' measured O 1s shifts in eight crystalline hydroxides and oxyhydroxides, r²SCAN's were 14% (0.16 eV) off on average, mostly too small, which passes our bar of 25%. LAK's and HSE06's were 12% off. In amorphous InGaZnO₄, ZnGa₂O₄ and ZnAl₂O₄, seven separations of O 1s from a metal's line, less the same in that metal's own oxide, were 92% (0.23 eV) off in r²SCAN, which misses that bar, though the sources themselves scatter by 0.1 to 0.3 eV. The shifts of metal–metal bonds in GaSe and InSe had the right sign and were 33% too small, but are too few for a test. No shift at a vacancy or a hydride was checked.", "summary_of": "XPS shifts", "density_g/cm³": 5.14, "cells": 7, "the Ga 2p shift of a metal with a share of the trapped electrons at charge −1 (with two electrons trapped on metals), with the hole, in eV": {"values": 18, "how_many_of_those_are_of_a_form_that": {"is of a sort that in HSE06 is almost never as stable as charge +1, except in Ga-rich films with no In": 18, "leaves a lasting rearrangement of the film": 11, "is shallow in r²SCAN, and may ionise in a larger cell": 3, "lies over another that a wider search found at its site": 4, "relaxes to another structure in HSE06": 2}, "mean": {"r²SCAN": -0.68, "LAK": -0.7, "HSE06": -0.75}, "standard_deviation": {"r²SCAN": 0.34, "LAK": 0.35, "HSE06": 0.38}, "most": {"r²SCAN": 0.09, "LAK": 0.09, "HSE06": 0.08}}, "the Ga 2p shift of the most changed metal within 4 Å at charge +1, with the hole, in eV": {"values": 10, "how_many_of_those_are_of_a_form_that": {"leaves a lasting rearrangement of the film": 6, "lies over another that a wider search found at its site": 1}, "mean": {"r²SCAN": 0.19, "LAK": 0.2}, "standard_deviation": {"r²SCAN": 0.25, "LAK": 0.25, "HSE06": 0.27}, "least": {"r²SCAN": -0.13, "LAK": -0.11, "HSE06": -0.14}, "most": {"r²SCAN": 0.5, "LAK": 0.49, "HSE06": 0.55}}, "the Ga 2p shift of the nearest metal to an H on metal at charge −1, with the hole, in eV": {"values": 7, "how_many_of_those_are_of_a_form_that": {"is of a sort that usually isn't the lowest at this charge": 7, "leaves a lasting rearrangement of the film": 3}, "mean": {"r²SCAN": -0.13, "LAK": -0.12, "HSE06": -0.15}, "standard_deviation": {"r²SCAN": 0.2, "HSE06": 0.22}, "least": {"r²SCAN": -0.5, "LAK": -0.51, "HSE06": -0.55}, "most": {"r²SCAN": 0.13, "LAK": 0.18, "HSE06": 0.14}}, "the O 1s shift of a hydroxyl's O at charge +1, with the hole, in eV": {"values": 27, "how_many_of_those_are_of_a_form_that": {"leaves a lasting rearrangement of the film": 14, "lies over another that a wider search found at its site": 1}, "mean": {"r²SCAN": 1.33, "LAK": 1.46, "HSE06": 1.35}, "standard_deviation": {"r²SCAN": 0.47, "LAK": 0.47, "HSE06": 0.49}, "least": {"r²SCAN": 0.57, "HSE06": 0.56}, "most": {"r²SCAN": 2.35, "LAK": 2.51, "HSE06": 2.43}, "mean_by_the_atom's_neighbours,_or_for_a_hydroxyl's_H_by_its_O's": {"GaZn (7 values)": {"r²SCAN": 1.2, "LAK": 1.34, "HSE06": 1.23}, "GaZn2 (6 values)": {"r²SCAN": 1.56, "LAK": 1.68, "HSE06": 1.59}, "Zn2 (3 values)": {"r²SCAN": 0.66, "LAK": 0.8, "HSE06": 0.66}, "Zn3 (9 values)": {"r²SCAN": 1.45, "LAK": 1.57, "HSE06": 1.47}}}, "the O 1s shift of a hydroxyl's O at charge −1 (with two electrons trapped on metals), with the hole, in eV": {"values": 32, "how_many_of_those_are_of_a_form_that": {"is of a sort that in HSE06 is almost never as stable as charge +1, except in Ga-rich films with no In": 32, "leaves a lasting rearrangement of the film": 17, "lies over another that a wider search found at its site": 10, "is shallow in r²SCAN, and may ionise in a larger cell": 7, "relaxes to another structure in HSE06": 1}, "mean": {"r²SCAN": 1.02, "LAK": 1.13, "HSE06": 1.02}, "standard_deviation": {"r²SCAN": 0.55, "LAK": 0.56, "HSE06": 0.57}, "least": {"r²SCAN": 0.02, "LAK": 0.09, "HSE06": -0.01}, "most": {"r²SCAN": 2.36, "LAK": 2.47, "HSE06": 2.43}, "mean_by_the_atom's_neighbours,_or_for_a_hydroxyl's_H_by_its_O's": {"Ga2 (3 values)": {"r²SCAN": 1.28, "HSE06": 1.3}, "GaZn (5 values)": {"r²SCAN": 1.22, "LAK": 1.35, "HSE06": 1.22}, "GaZn2 (10 values)": {"r²SCAN": 1.22, "LAK": 1.32, "HSE06": 1.22}, "Zn2 (6 values)": {"r²SCAN": 0.46, "LAK": 0.59, "HSE06": 0.43}, "Zn3 (8 values)": {"r²SCAN": 0.96, "LAK": 1.07, "HSE06": 0.97}}}, "the O 1s shift of the most changed O within 4 Å at charge −1, with the hole, in eV": {"values": 29, "how_many_of_those_are_of_a_form_that": {"is of a sort that usually isn't the lowest at this charge": 29, "leaves a lasting rearrangement of the film": 13, "lies over another that a wider search found at its site": 1}, "mean": {"r²SCAN": -0.29, "LAK": -0.29, "HSE06": -0.3}, "standard_deviation": {"r²SCAN": 0.43, "LAK": 0.44, "HSE06": 0.45}, "least": {"r²SCAN": -1.24, "LAK": -1.31}, "most": {"r²SCAN": 0.56, "LAK": 0.6, "HSE06": 0.62}, "mean_by_the_atom's_neighbours,_or_for_a_hydroxyl's_H_by_its_O's": {"Ga2Zn (6 values)": {"r²SCAN": -0.22, "LAK": -0.2, "HSE06": -0.22}, "GaZn2 (8 values)": {"r²SCAN": -0.38, "LAK": -0.38, "HSE06": -0.39}, "GaZn3 (6 values)": {"r²SCAN": -0.09, "LAK": -0.1, "HSE06": -0.09}, "Zn4 (5 values)": {"r²SCAN": -0.68, "HSE06": -0.72}}}, "the Zn 2p shift of a metal with a share of the trapped electrons at charge −1 (with two electrons trapped on metals), with the hole, in eV": {"values": 38, "how_many_of_those_are_of_a_form_that": {"is of a sort that in HSE06 is almost never as stable as charge +1, except in Ga-rich films with no In": 38, "leaves a lasting rearrangement of the film": 22, "lies over another that a wider search found at its site": 12, "is shallow in r²SCAN, and may ionise in a larger cell": 8}, "mean": {"r²SCAN": -0.17, "LAK": -0.2, "HSE06": -0.26}, "standard_deviation": {"r²SCAN": 0.31, "LAK": 0.31, "HSE06": 0.34}, "most": {"r²SCAN": 0.56, "LAK": 0.55, "HSE06": 0.52}, "mean_by_the_atom's_neighbours,_or_for_a_hydroxyl's_H_by_its_O's": {"2 O (7 values)": {"r²SCAN": 0.24, "LAK": 0.22, "HSE06": 0.17}, "3 O (30 values)": {"r²SCAN": -0.26, "LAK": -0.29, "HSE06": -0.35}}}, "the Zn 2p shift of the most changed metal within 4 Å at charge +1, with the hole, in eV": {"values": 17, "how_many_of_those_are_of_a_form_that": {"leaves a lasting rearrangement of the film": 8}, "mean": {"r²SCAN": 0.26, "LAK": 0.27, "HSE06": 0.26}, "standard_deviation": {"r²SCAN": 0.39, "LAK": 0.4, "HSE06": 0.41}, "least": {"r²SCAN": -0.37, "LAK": -0.41, "HSE06": -0.41}, "most": {"r²SCAN": 1.06, "LAK": 1.07, "HSE06": 1.12}}, "the Zn 2p shift of the nearest metal to an H on metal at charge −1, with the hole, in eV": {"values": 22, "how_many_of_those_are_of_a_form_that": {"is of a sort that usually isn't the lowest at this charge": 22, "leaves a lasting rearrangement of the film": 10, "lies over another that a wider search found at its site": 1}, "mean": {"r²SCAN": 0.0, "LAK": -0.03, "HSE06": -0.04}, "standard_deviation": {"r²SCAN": 0.26, "LAK": 0.26, "HSE06": 0.27}, "least": {"r²SCAN": -0.42, "LAK": -0.46, "HSE06": -0.44}, "most": {"r²SCAN": 0.5, "LAK": 0.51, "HSE06": 0.48}, "mean_by_the_atom's_neighbours,_or_for_a_hydroxyl's_H_by_its_O's": {"3 O and 1 H (19 values)": {"r²SCAN": 0.02, "LAK": 0.0, "HSE06": -0.01}, "4 O and 1 H (3 values)": {"r²SCAN": -0.17, "LAK": -0.18, "HSE06": -0.23}}}, "the change from the perfect film in the mean initial-state shift of the O other than a hydroxyl's within 4 Å of the defect at charge +1, in eV": {"values": 27, "how_many_of_those_are_of_a_form_that": {"leaves a lasting rearrangement of the film": 14, "lies over another that a wider search found at its site": 1}, "mean": {"r²SCAN": 0.09}, "standard_deviation": {"r²SCAN": 0.08}, "least": {"r²SCAN": -0.04}}, "the change from the perfect film in the mean initial-state shift of the O other than a hydroxyl's within 4 Å of the defect at charge −1 (with two electrons trapped on metals), in eV": {"values": 32, "how_many_of_those_are_of_a_form_that": {"is of a sort that in HSE06 is almost never as stable as charge +1, except in Ga-rich films with no In": 32, "leaves a lasting rearrangement of the film": 17, "lies over another that a wider search found at its site": 10, "is shallow in r²SCAN, and may ionise in a larger cell": 7, "relaxes to another structure in HSE06": 1}, "mean": {"r²SCAN": -0.04}, "standard_deviation": {"r²SCAN": 0.13}, "least": {"r²SCAN": -0.3}, "most": {"r²SCAN": 0.22}}, "the change from the perfect film in the mean initial-state shift of the O within 4 Å of the defect at charge −1, in eV": {"values": 29, "how_many_of_those_are_of_a_form_that": {"is of a sort that usually isn't the lowest at this charge": 29, "leaves a lasting rearrangement of the film": 13, "lies over another that a wider search found at its site": 1}, "mean": {"r²SCAN": -0.11}, "standard_deviation": {"r²SCAN": 0.12}, "least": {"r²SCAN": -0.32}, "most": {"r²SCAN": 0.15}}, "the change from the perfect film in the number of the cell's O other than a hydroxyl's with an initial-state shift of over +0.8 eV at charge +1": {"values": 27, "how_many_of_those_are_of_a_form_that": {"leaves a lasting rearrangement of the film": 14, "lies over another that a wider search found at its site": 1}, "mean": {"r²SCAN": 0.41}, "standard_deviation": {"r²SCAN": 1.31}, "least": {"r²SCAN": -2.0}, "most": {"r²SCAN": 4.0}}, "the change from the perfect film in the number of the cell's O other than a hydroxyl's with an initial-state shift of over +0.8 eV at charge −1 (with two electrons trapped on metals)": {"values": 32, "how_many_of_those_are_of_a_form_that": {"is of a sort that in HSE06 is almost never as stable as charge +1, except in Ga-rich films with no In": 32, "leaves a lasting rearrangement of the film": 17, "lies over another that a wider search found at its site": 10, "is shallow in r²SCAN, and may ionise in a larger cell": 7, "relaxes to another structure in HSE06": 1}, "mean": {"r²SCAN": -0.78}, "standard_deviation": {"r²SCAN": 1.01}, "least": {"r²SCAN": -3.0}, "most": {"r²SCAN": 1.0}}, "the change from the perfect film in the number of the cell's O with an initial-state shift of over +0.8 eV at charge −1": {"values": 29, "how_many_of_those_are_of_a_form_that": {"is of a sort that usually isn't the lowest at this charge": 29, "leaves a lasting rearrangement of the film": 13, "lies over another that a wider search found at its site": 1}, "mean": {"r²SCAN": -0.41}, "standard_deviation": {"r²SCAN": 1.24}, "least": {"r²SCAN": -2.0}, "most": {"r²SCAN": 3.0}}}